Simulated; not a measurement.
{"formula": "K2Pr4O2Cl9", "space_group": "P2_1/m", "property": "effective masses", "method": {"name": "r²SCAN+rVV10 without spin–orbit coupling or phonons, as the bare bands' conductivity masses, averaged over each edge's carriers at 300 K", "program": "Our DFT code and BoltzTraP2 26.3.1"}, "notes": ["A carrier's mass is the harmonic mean over directions.", "The distance to the next band is the least at one k-point, among the states within 0.1 eV of the edge.", "A density-of-states mass is that of one band with both spins which would hold as many carriers.", "Real 4f levels, which are left out, can lie within the gap, and then take the place of a band edge.", "The moments are held in their order, which a real crystal may have lost at 300 K. Another order, even of nearly the same energy, can halve or double a heavy mass.", "Coordinates of k are in the reciprocal axes of the conventional cell.", "The remaining notes are on the crystal's structure and ground state.", "Pr is calculated as trivalent, with its 4f electrons held in the core, so their moment and levels are left out. Its PAW file is pslibrary's, regenerated with an added f projector that was set by agreement with VASP.", "Pr's filled 4f level can really lie above the anions' bands, and narrow the gap greatly.", "r²SCAN+rVV10 can choose the wrong magnetic order, or give one to a crystal that really has none."], "caution": "Some of these results are doubtful; see the notes after them.", "structure": {"cell": {"a": 8.339, "b": 11.362, "c": 9.433, "beta": 104.71}, "sites": [["K", "4f", 0.2424, 0.0547, 0.4454], ["Pr", "2e", 0.6145, 0.25, 0.2167], ["Pr", "2e", 0.6205, 0.25, 0.8385], ["Pr", "4f", 0.2799, 0.0435, 0.9529], ["O", "4f", 0.4526, 0.6218, 0.9889], ["Cl", "2e", 0.2464, 0.25, 0.1374], ["Cl", "2e", 0.2484, 0.25, 0.7502], ["Cl", "2e", 0.6014, 0.25, 0.5233], ["Cl", "4f", 0.1015, 0.5912, 0.13], ["Cl", "4f", 0.1196, 0.5845, 0.6895], ["Cl", "4f", 0.4907, 0.501, 0.2775]], "relaxed_in": "r²SCAN+rVV10", "starting_structure": "a measured one from the Crystallography Open Database"}, "values": {"electron_mass_mₑ": 4.0, "electron_masses_by_direction_mₑ": {"along b": 1.9, "at 11° from [10−1]": 6.5, "at 18° from [101]": 14}, "electron_density_of_states_mass_mₑ": 5.1, "effective_density_of_conduction_states_at_300_K_per_cm3": 2.9e+20, "conduction_bottom_at": "zone-boundary point k = (0.5, 0, −0.5)", "distance_to_the_next_conduction_band_of_its_spin_eV": 0.0, "distance_to_the_conduction_bottom_of_the_other_spin_eV": 0.0, "hole_mass_mₑ": 7.5, "hole_masses_by_direction_mₑ": {"at 3° from c": 4.0, "along b": 11, "at 3° from the normal to the bc plane": 19}, "hole_density_of_states_mass_mₑ": 3.2, "effective_density_of_valence_states_at_300_K_per_cm3": 1.5e+20, "valence_top_at": "zone-boundary point k = (0.5, 0, −0.5)", "distance_to_the_next_valence_band_of_its_spin_eV": 0.0, "distance_to_the_valence_top_of_the_other_spin_eV": "over 3"}, "ground_state": {"method": "r²SCAN+rVV10", "program": "our DFT code", "energy_above_hull_meV_per_atom": 46, "magnetic_order_without_4f_moments": "ferromagnetic", "kind_of_order_is_decided_in_this_method": false}, "notes_on_the_results": {"notes": ["Holes, whose edge lies at the zone-boundary point k = (0.5, 0, −0.5): 3.96 mₑ at 3° from c, 10.6 along b and 19.4 at 3° from the normal to the bc plane, with a harmonic mean of 7.52. Their density-of-states mass, that of one band with both spins which would hold as many carriers as all their valleys do, is 3.22 mₑ. At the edge's own wavevector, the next band of its spin lies 0.11 eV lower. Among the states within 0.1 eV of the edge, that vertical distance falls to zero. The other spin's edge lies about 4.47 eV lower.", "The remaining notes are on the crystal's structure and ground state.", "The magnetic order is undecided, since a rougher run with opposed spins, which are slight within the atomic spheres, ended near or below parallel spins and wasn't followed up.", "Where a spin is spread over several atoms, as here, the gap in r²SCAN+rVV10 was typically about half of HSE06's in our tests."], "on_the_method": {"known_error": "We have no test on magnets or on bands as narrow as its electrons' and holes', whose masses depend strongly on the functional, and whose real carriers often hop as small polarons."}}, "run_times": {"this_property": ["Our DFT code, r²SCAN+rVV10 single point with band energies, 7 runs (34 atoms, 48 k-points, spin-polarised): from 31 s (bands at 1 k-point) to 4.0 min (bands at 320 k-points) on 16 vCPUs (AMD EPYC), summing to 17 min.", "BoltzTraP2, band interpolation and Boltzmann transport (34 atoms, 15 bands, 661 irreducible k-points): 19 s on 4 vCPUs (AMD EPYC).", "Together these used 4.6 vCPU-hours."]}}